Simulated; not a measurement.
{"formula": "Ba2PbTe3", "space_group": "Immm", "property": "band gap", "method": {"name": "HSE06, without phonons or spin–orbit coupling, but for the values that name the coupling", "program": "dft", "known_error": "In our tests on 56 compounds of Tl, Pb or Bi, HSE06 without spin–orbit coupling missed the measured gap by 0.5 eV on average, and was usually too wide."}, "notes": ["The change that spin–orbit coupling makes to the gap is from HSE06 made self-consistent with it.", "In our tests on 16 gaps under 4 eV, HSE06 with the coupling was 0.2 eV narrower than measured on average, and it can be 1 eV narrower in an ionic crystal.", "Coordinates of k are in the reciprocal axes of the conventional cell."], "structure": {"cell": {"a": 4.839, "b": 6.863, "c": 14.536}, "sites": [["Ba", "4i", 0, 0, 0.3323], ["Pb", "2a", 0, 0, 0], ["Te", "2d", 0.5, 0, 0.5], ["Te", "4j", 0.5, 0, 0.1568]], "relaxed_in": "r²SCAN+rVV10", "starting_structure": "a calculated one from the Alexandria database"}, "values": {"band_gap_eV": 2.21, "gap_type": "direct", "valence_top_at": "zone-boundary point k = (0.5, 0.5, 0)", "conduction_bottom_at": "zone-boundary point k = (0.5, 0.5, 0)", "least_direct_gap_eV": 2.21, "band_gap_with_spin_orbit_eV": 1.73, "gap_type_with_spin_orbit": "indirect", "least_direct_gap_with_spin_orbit_eV": 1.86}, "ground_state": {"method": "r²SCAN+rVV10", "program": "dft", "energy_above_hull_meV_per_atom": 32, "band_gap_eV": 1.9, "band_gap_with_spin_orbit_eV": 1.46, "magnetic_order": "none"}, "notes_on_the_results": {"notes": ["The valence bands are as high at the zone-boundary point k = (0.5, 0.5, 0.5), to within 0.01 eV."]}, "run_times": {"this_property": ["HSE06 single point with band energies, 2 runs (6 atoms): 9 s (16 k-points, bands at 2 k-points) and 20 s (48 k-points, bands at 3 k-points) on 16 vCPUs.", "HSE06+SOC single point with band energies (6 atoms, 16 k-points, bands at 2 k-points): 75 s on 16 vCPUs (Intel Xeon).", "Together these used 28 vCPU-minutes."]}}